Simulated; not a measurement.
{"step": "Ti(CH3NCH2)(N(CH3)2)Cl2* → Ti(N(CH3)2)Cl2* + CH3NCH2*", "face": "Ti₅Si₃(0001)", "about": "Part of a network of reactions for the thermal atomic layer deposition of Ti5Si3 on itself. The slab was cut from the crystal at rev-vdW-DF2's lattice (a = 7.444, c = 5.105 Å), and is 7.7 Å thick, with its lowest 53% of atoms held and Si and Ti outermost. In rev-vdW-DF2 it had the lowest surface energy of 13 endings of 3 low-index faces that aren't polar, each in its smallest cell, at chemical potentials midway between those of the film's equilibria with its two neighbouring solids. It's a magnet in rev-vdW-DF2, with up to 0.3 μB on an atom, and the learned potentials that proposed its structures take no spin. In rev-vdW-DF2's tests of this slab with Cl, CO and an adatom, a finer k-mesh than the energies' moved an energy of adsorption by up to 0.005 eV (0.2%), and more held layers by 0.08 eV (3.8%), where the percentages are of those energies' mean size. The moments lie in the slab's held underside, and the calculated crystal has none. They vary by a few μB a cell with the method and the k-mesh, at little cost in energy. r²SCAN+rVV10 would make the clean slab a stronger magnet, and 10 meV an atom lower than without spin, but that state isn't used.", "method": "Plane-wave PAW DFT in our DFT code. rev-vdW-DF2 made the structures and vibrations, from starts that learned potentials proposed, and r²SCAN+rVV10, optB88-vdW and RPBE are single points on those structures. optB88-vdW is close kin to rev-vdW-DF2, so their agreement shows little, and RPBE has no dispersion, so it binds large fragments too weakly. A star marks what is adsorbed. Each fragment is alone in its cell on a clean face, where a film that grows is crowded and rough. Energies are electronic, with no zero-point energy unless they say so. The slab is Ti54Si36, with its lowest 48 atoms held, in a cell of 1.44 nm² by 27.5 Å, with a dipole correction. Its k-mesh is 2×2 shifted for structures and 3×3 shifted for energies, which are extrapolated from a Gaussian smearing of 0.2 eV. Each energy had a search for lower electronic states. rev-vdW-DF2's also tested for a magnet, and the other methods have spin only where it found one. Wavenumbers are with the slab held still, so by the reduced mass the stretch of a bond to one of its atoms is too low, by up to about half where that atom is much the lighter. Reactants and products are each at their lowest found, and apart, from runs that aren't among those timed here. Atoms count as bonded within 1.22 times the sum of their covalent radii plus 0.1 Å, and hollows of different stacking aren't told apart.", "search": "The learned potential PET-MAD began 18 scans and 40 guesses with the bonds half made, and refined the lowest, which it also tried at 24 other places. Another learned potential climbed from 32 copies of the lowest tops. DFT tried 3 of the lowest paths, and a lower one may exist. Moves between sites and conformers are taken to be faster than the step. One calculator jumped between all these structures, which is the likely cause of any warning on its trajectory's energy.", "known_errors": ["Against 15 barriers of small molecules on Ru, Rh, Ir and NiAl, derived from measurements (three are those of functionals that match molecular beams, one of them RPBE), the mean absolute error was 0.41 eV (46% of the mean size) in rev-vdW-DF2, 0.50 (55%) in r²SCAN+rVV10, 0.35 (39%) in optB88-vdW and 0.16 (18%) in RPBE. On average rev-vdW-DF2 put the 7 from the gas 0.56 eV (77%) too low, the 5 splittings on the surface 0.29 eV (31%) too low and the 3 recombinations 0.28 eV (22%) too high. In rev-vdW-DF2, 29 differences between them of over 0.2 eV (0.87 on average) were 58% off, and 86% had the right sign. So rev-vdW-DF2 missed our pass mark (0.2 eV and 25%, with differences under 50% off and 85% right in sign). RPBE met it. Trends between faces are barely tested. No measured case had a halogen, a precursor or a large ligand, or was on Mo or a silicide.", "In all 26 whole reactions that were checked against tabulated enthalpies (of metal halides, carbonyls and RuO₄), all four methods put the way from the gaseous precursor to the film too far uphill, by a mean 1.6 to 1.9 eV a molecule (47% to 57% of the mean size). Their spread doesn't show this error, and how it's shared among the steps is unknown.", "A random 162 steps were searched again on PET-MAD alone, about three times as hard and from another seed. In rev-vdW-DF2 its top was over 0.1 eV lower (about 14% of a typical barrier) in 24, and that much higher in 11. Only 10 of the lower ones were converged saddles that lead to the products, and those were at most 0.5 eV lower.", "As a test of the program alone, VASP made r²SCAN+rVV10 single points on the same structures for 1099 steps of smaller fragments without spin. Its barriers differed from our DFT code's by a mean 0.004 eV (0.6% of their mean size), and by at most 0.03."], "outcome": "The top is a saddle that was converged on DFT's forces, with a negative curvature along its mode. DFT relaxations from its two sides gave the structures before and after it. Those could stop at 0.05 eV/Å, so either may be a shelf and no true minimum.", "top_above_the_reactants_eV": {"rev-vdW-DF2": 0.08, "r²SCAN+rVV10": 0.09, "optB88-vdW": 0.1, "RPBE": 0.06, "range": "0.04 eV, of values near zero (0.02 eV without RPBE)"}, "reaction_energy_eV": {"rev-vdW-DF2": -1.07, "r²SCAN+rVV10": -1.1, "optB88-vdW": -0.98, "RPBE": -0.96, "range": "0.14 eV, 14% of their mean size (0.12 eV without RPBE)", "signs": "agree"}, "rates": {"about": "By transition-state theory, at kT/h over the highest in free energy of the top and the two sides, with no tunnelling, diffusion or count of equivalent paths. Where two fragments meet, a constant is per site, and is to be multiplied by both coverages. The adsorbate's atoms vibrate harmonically on a rigid slab, with imaginary modes and those under 50 cm⁻¹ raised to that, which understates the entropy of what is loosely bound.", "°C": [200, 300, 400], "forward": {"rev-vdW-DF2_zero_point_change_to_the_top_eV": -0.02, "rev-vdW-DF2_prefactor_over_the_top_at_300_°C_per_s": "4.0e+12", "log10_rate_constant_per_s": {"rev-vdW-DF2": [12.0, 12.1, 12.2], "r²SCAN+rVV10": [11.8, 11.9, 12.1], "optB88-vdW": [11.7, 11.9, 12.0], "RPBE": [12.1, 12.2, 12.3], "range": [0.4, 0.3, 0.3], "range_without_RPBE": [0.3, 0.2, 0.2]}}, "backward": {"rev-vdW-DF2_zero_point_change_to_the_top_eV": 0.02, "rev-vdW-DF2_prefactor_over_the_top_at_300_°C_per_s": "1.9e+12", "log10_rate_constant_per_s": {"rev-vdW-DF2": [-0.2, 2.0, 3.5], "r²SCAN+rVV10": [-0.6, 1.6, 3.2], "optB88-vdW": [0.6, 2.6, 4.1], "RPBE": [1.2, 3.1, 4.4], "range": [1.8, 1.5, 1.2], "range_without_RPBE": [1.2, 1.0, 0.9]}}}, "in_rev-vdW-DF2": {"apart": {"Ti(CH3NCH2)(N(CH3)2)Cl2*": "Ti to 2 Si and 3 Ti; C to 2 Ti; N to 1 Ti (×2); Cl to 1 Ti", "Ti(N(CH3)2)Cl2*": "Ti to 3 Si and 4 Ti; N to 1 Ti; Cl to 1 Ti (×2)", "CH3NCH2*": "C to 1 Si and 1 Ti; H to 1 Ti; N to 3 Ti; C to 1 Ti"}, "along_the_path": {"before": {"eV_against_the_top_on_the_structures_mesh": -0.08, "parting_Ti1–N5_Å": 2.19, "bonded": "Ti to 2 Si and 3 Ti; C to 2 Ti; N to 1 Ti (×2); Cl to 1 Ti"}, "top": {"eV_against_the_top_on_the_structures_mesh": 0.0, "parting_Ti1–N5_Å": 2.65, "bonded": "Ti to 2 Si and 3 Ti; C to 3 Ti; N to 1 Ti (×2); Cl to 1 Ti"}, "after": {"eV_against_the_top_on_the_structures_mesh": -0.27, "parting_Ti1–N5_Å": 3.77, "bonded": "Ti to 3 Si and 3 Ti; C to 3 Ti; H to 1 Ti; N to 1 Ti (×2); Cl to 1 Ti"}}, "at_the_top": {"bonds_to_the_slab_Å": {"Ti1–Si(s)": [2.74, 2.96], "Ti1–Ti(s)": [2.95, 3.17, 3.18], "C2–Ti(s)": [2.26, 2.38, 2.54], "N5–Ti(s)": [1.95], "N14–Ti(s)": [2.11], "Cl20–Ti(s)": [2.38]}, "own_bonds_Å": {"C2–N5": 1.46, "N5–C6": 1.46, "Ti1–N14": 2.15, "C10–N14": 1.49, "N14–C15": 1.49, "Ti1–Cl19": 2.3, "Ti1–Cl20": 2.58}, "bader_charge_e": -1.13, "bader_charges_e": {"Ti1": 1.62, "C2": -0.19, "N5": -1.11, "C6": 0.33, "C10": 0.27, "N14": -1.15, "C15": 0.27, "Cl19": -0.57, "Cl20": -0.64}, "work_function_eV": {"clean": 4.54, "with_it": 4.55}, "d_band_centre_of_the_bonded_atoms_when_clean_eV": 0.99, "moment_of_the_cell_μB": {"clean": 2.07, "with_it": 1.07}, "largest_move_of_a_slab_atom_Å": 0.31, "wavenumbers_cm-1": "101i 58 77 79 100 132 140 158 162 179 182 205 234 237 251 265 272 279 285 298 356 388 415 430 497 537 634 821 868 986 1039 1055 1070 1084 1098 1103 1140 1182 1185 1307 1371 1393 1397 1418 1418 1423 1430 1435 1437 2602 2696 2880 2889 2908 2945 2966 2967 3009 3013 3021", "structure_Å": "Ti1 0.00 0.00 1.70; C2 -3.69 0.12 1.44; H3 -4.59 0.59 1.92; H4 -3.67 -0.94 1.85; N5 -2.50 0.87 1.80; C6 -2.69 1.87 2.85; H7 -3.60 2.46 2.65; H8 -2.77 1.40 3.84; H9 -1.83 2.57 2.87; C10 1.76 -2.17 2.95; H11 2.07 -3.23 3.00; H12 2.59 -1.57 2.54; H13 1.55 -1.81 3.97; N14 0.54 -2.04 2.11; C15 -0.54 -2.80 2.80; H16 -0.68 -2.39 3.82; H17 -1.48 -2.73 2.25; H18 -0.26 -3.86 2.88; Cl19 -0.37 0.20 3.96; Cl20 2.14 1.28 2.36; Ti(s) 0.37 0.18 -1.22; Ti(s) 0.84 -2.60 0.10; Ti(s) -2.37 1.03 -0.14; Si(s) -1.39 -1.34 -0.24; Si(s) -0.01 2.41 -0.02; Ti(s) -3.92 -1.59 -0.19; Ti(s) -5.45 1.02 -0.15; Ti(s) 2.49 1.87 0.08"}}, "doubts": ["Some of these results are doubtful; see the notes after them."], "notes_on_the_results": {"doubts": ["Ti(CH3NCH2)(N(CH3)2)Cl2* has no spin in r²SCAN+rVV10, which would make the slab a stronger magnet. Its energy includes rev-vdW-DF2's change with spin less the clean slab's, of -0.04 eV.", "Ti(CH3NCH2)(N(CH3)2)Cl2* had the program's warning on its electronic state: changed order, unconfirmed state.", "Ti(N(CH3)2)Cl2* has no spin in r²SCAN+rVV10, which would make the slab a stronger magnet. Its energy includes rev-vdW-DF2's change with spin less the clean slab's, of -0.04 eV.", "Ti(N(CH3)2)Cl2* had the program's warning on its electronic state: unconfirmed state.", "CH3NCH2* has no spin in r²SCAN+rVV10, which would make the slab a stronger magnet. Its energy includes rev-vdW-DF2's change with spin less the clean slab's, of -0.02 eV.", "CH3NCH2* had the program's warning on its electronic state: unconfirmed state.", "The top has no spin in r²SCAN+rVV10, which would make the slab a stronger magnet. Its energy includes rev-vdW-DF2's change with spin less the clean slab's, of -0.04 eV.", "The top had the program's warning on its electronic state: changed order, unconfirmed state."]}, "run_times": ["a search for a fragment's poses with the learned potential PET-MAD (110 atoms): 1,033 s on 16 vCPUs (AMD EPYC).", "a search for a step's saddles with the learned potential PET-MAD (110 atoms): 1,097 s on 16 vCPUs (AMD EPYC).", "rev-vdW-DF2 search for a saddle and its ends in our DFT code, with the learned potential PET-MAD choosing the steps (110 atoms): 16,996 s on 16 vCPUs (Intel Xeon).", "rev-vdW-DF2 relaxation of a slab in our DFT code (90 atoms): 360 s on 16 vCPUs (AMD EPYC).", "rev-vdW-DF2 single point on a slab in our DFT code, with a search for lower electronic states, 4 runs (90 to 110 atoms): 103 to 3,225 s each on 16 vCPUs (AMD EPYC, Intel Xeon).", "r²SCAN+rVV10 single point on a slab in our DFT code, with a search for lower electronic states, 2 runs (90 to 110 atoms): 168 to 516 s each on 16 vCPUs (AMD EPYC, Intel Xeon).", "optB88-vdW single point on a slab in our DFT code, with a search for lower electronic states (90 atoms): 2,312 s on 16 vCPUs (Intel Xeon).", "RPBE single point on a slab in our DFT code, with a search for lower electronic states (90 atoms): 973 s on 16 vCPUs (AMD EPYC).", "searches for saddles and their ends with a learned potential, and not DFT (110 atoms): 36 s on one shared H100.", "rev-vdW-DF2 single point on a slab in our DFT code, with a search for lower electronic states (110 atoms): 749 s on 32 vCPUs (AMD EPYC).", "optB88-vdW single point on a slab in our DFT code, with a search for lower electronic states (110 atoms): 1,045 s on 32 vCPUs (Intel Xeon).", "RPBE single point on a slab in our DFT code, with a search for lower electronic states (110 atoms): 427 s on 32 vCPUs (AMD EPYC).", "rev-vdW-DF2 force constants of an adsorbate by finite differences in our DFT code, 4 runs (110 atoms): 1,276 to 3,146 s each on 16 vCPUs (AMD EPYC, Intel Xeon)."]}